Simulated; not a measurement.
{"formula": "Ba3AgZn3", "space_group": "C2/m", "property": "orbital make-up of the electronic states", "method": {"name": "r²SCAN, with Löwdin's projections of the states", "program": "our DFT code", "known_error": "In our tests on 61 crystals, our DFT code and VASP agreed within 0.05 eV on a centre and 1 point on a share nine times in ten, but another choice of orbitals often changes a share by 10 to 60% of itself, and typically moves a centre by 0.1 eV, or by 0.3 for an early metal's d and 0.7 for a metal's p."}, "notes": ["Our DFT code projects the states on free atoms' orbitals, made orthogonal by Löwdin's method, and our own script averages over energy, so counts and shares are approximate.", "A shell's centre is the mean energy of the middle 80% of its filled states, over all its element's atoms, and its marks are the means around their 10% and 90% points. Its count includes its share of the bonds, so a formally empty shell has one too.", "In our tests against measurement (in arXiv:1505.05245 and arXiv:2007.11150), r²SCAN put the d states of Zn and Cd 1.6 to 3.2 eV too high.", "Energies are from the Fermi level, and states are counted down to −12 eV, or −17 for Ba 5p and Zn 3d. A shell may have gaps between its marks, so its centre is a mean and needn't be a level. Weight in a distant band can pull a mark far out, and the centre too.", "Densities of states are of both spins, and are converged to about 5%, except beside narrow peaks and in dips. Those at the Fermi level are averaged over about 0.1 eV, so beside a steep edge they take in its tail.", "The rest of the states lies in shells that aren't named, such as most elements' outer s, or in no orbital, as between the atoms. Most metals' empty p shells aren't projected on, so their neighbours' counts and shares take in part of that weight.", "The empty d shell of Ba is projected on for the shares, and not for the counts.", "The d shell of Ba is wide enough to take in part of the neighbours' states, so its weight at the Fermi level can be too high.", "These states are calculated without spin–orbit coupling, which would split Ba 5p."], "structure": {"cell": {"a": 11.914, "b": 4.802, "c": 16.812, "beta": 108.54}, "sites": [["Ba", "4i", 0.0447, 0, 0.2703], ["Ba", "4i", 0.1799, 0, 0.5777], ["Ba", "4i", 0.3181, 0, 0.9], ["Ag", "4i", 0.4023, 0, 0.123], ["Zn", "4i", 0.0512, 0, 0.9426], ["Zn", "4i", 0.3446, 0, 0.2702], ["Zn", "4i", 0.4824, 0, 0.5753]], "relaxed_in": "r²SCAN", "starting_structure": "a calculated one from the Alexandria database"}, "values": {"filled_shells": {"Ba 5p": {"electrons_per_atom": 6.0, "centre_eV": -14.26, "lower_mark_eV": -14.5, "upper_mark_eV": -14.1}, "Ag 4d": {"electrons_per_atom": 9.9, "centre_eV": -5.04, "lower_mark_eV": -5.5, "upper_mark_eV": -4.6}, "Zn 3d": {"electrons_per_atom": 10.0, "centre_eV": -7.39, "lower_mark_eV": -7.6, "upper_mark_eV": -7.2}}, "states_at_the_fermi_level_per_eV_per_atom": 0.89, "mean_states_per_eV_per_atom_in_ranges_from_the_fermi_level": {"−1.5 to 0 eV": 0.52, "−0.3 to 0 eV": 0.76, "0 to 0.3 eV": 0.93, "0 to 1.5 eV": 1.01}, "shares_at_the_fermi_level_percent": {"Ba 5d": 61, "Ag 4d": 1, "the rest": 38}, "states_at_the_fermi_level_per_eV_per_atom_of_its_element": {"Ba 5d": 1.26, "Ag 4d": 0.034, "Zn 3d": 0.006}}, "ground_state": {"method": "r²SCAN", "program": "our DFT code", "energy_above_hull_meV_per_atom": 36, "magnetic_order": "none"}, "notes_on_the_results": {"notes": ["Within 1.5 eV of the Fermi level the density of states, per eV and atom and averaged over about 0.1 eV, is highest (1.30) at +1.05 eV. Within 1.5 eV of the Fermi level it is lowest (0.20) at the lower end of that range."]}, "run_times": {"this_property": ["Our DFT code, r²SCAN single point with density of states, 2 runs (14 atoms, 8×8×8 k-mesh, 15×15×15 k-mesh for the density of states): 4.4 to 4.5 min each on 16 vCPUs (AMD EPYC).", "Of these, the runs added for the analysis of the shells (methods run: r²SCAN) used 71 vCPU-minutes.", "Of these, the runs added for the analysis of the Fermi level (methods run: r²SCAN) used 72 vCPU-minutes.", "A calculation may also rest on runs that weren't added for it."]}}